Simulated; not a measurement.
{"formula": "CaLaGe3", "space_group": "Cmcm", "property": "plasma frequency and Fermi velocity", "method": {"name": "r²SCAN", "program": "The DFT code and BoltzTraP2 26.3.1", "known_error": "In our tests on 28 metals, its plasma frequencies missed the measured ones by 13% in the median and were mostly too high, most of all in the magnets Fe and FeSn, at 1.7 and 2.6 times the measured."}, "notes": ["BoltzTraP2 interpolated the bands from 2613 irreducible k-points. The sums over the Fermi surface are at 300 K, without spin–orbit coupling. The plasma frequency is Drude's, unscreened. All electrons are taken to have one mean free path λ, which isn't calculated. Correlations that make electrons heavier are left out."], "values": {"plasma_frequency_eV": 2.93, "rms_fermi_velocity_1e5_m_per_s": 4.64, "resistivity_times_mean_free_path_1e-16_ohm_m2": 28.6, "lowest_plasma_frequency_eV": 2.14, "highest_plasma_frequency_eV": 3.8, "resistivity_times_mean_free_path_along_best_axis_1e-16_ohm_m2": 18.2, "resistivity_times_mean_free_path_along_worst_axis_1e-16_ohm_m2": 48.1}, "structure": {"cell": {"a": 4.443, "b": 27.23, "c": 4.035}, "sites": [["Ca", "4c", 0, 0.2037, 0.25], ["La", "4c", 0, 0.9254, 0.25], ["Ge", "4c", 0, 0.3178, 0.25], ["Ge", "4c", 0, 0.5273, 0.25], ["Ge", "4c", 0, 0.6249, 0.25]], "relaxed_in": "r²SCAN", "starting_structure": "a calculated one from the Alexandria database"}, "ground_state": {"method": "r²SCAN", "program": "dft", "energy_above_hull_meV_per_atom": 46, "magnetic_order": "none"}, "notes_on_the_results": {"notes": ["The plasma frequency is 3.80 eV along c, 2.59 along a and 2.14 along b, with a root mean square of 2.93. On their own k-mesh, these sums have 0.37 states per eV and atom at the Fermi level.", "The resistivity times λ is 18.2 × 10⁻¹⁶ Ω m² along c, 34.4 along a and 48.1 along b, with a harmonic mean of 28.6."]}, "run_times": {"this_property": ["r²SCAN single point with band energies, 10 runs (10 atoms, 168 k-points): from 9 s (bands at 70 k-points) to 53 s (bands at 160 k-points) on 16 vCPUs, summing to 5.2 min.", "BoltzTraP2, band interpolation and Boltzmann transport, 5 runs (10 atoms): from 3 s (6 bands, 70 irreducible k-points) to 39 s (7 bands, 2,613 irreducible k-points) on 4 vCPUs (AMD EPYC), summing to 55 s.", "Together these used 87 vCPU-minutes."]}}